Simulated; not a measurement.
{"film": "amorphous In–Ga–Zn oxide (In:Ga:Zn = 2:1:2)", "defect": "one added H", "method": "Plane-wave PAW DFT in VASP 6.6.1, with the potentials In_d, Ga_d_GW, Zn, O and H, at 450 eV, in a periodic amorphous cell of about 72 metal atoms, made self-consistent at the one k-point (¼, ¼, ¼). Each run begins with a rough one in PBEsol, which in a charged cell gives a BRMIX warning, as it starts from neutral atoms. Every run is a single point at a structure that r²SCAN relaxed in our DFT code, in a cell that a learned potential had quenched. A defect's structure is a minimum from a search about one site. It needn't be the lowest there, nor its charge the stable one. The cell has one defect for about 100 O, and a uniform background cancels any charge. Its O are matched to the perfect film's by the least movement, which also names any vacant site, and a distance from the defect is from the nearest of that site and its H. r²SCAN and LAK are meta-GGAs, and HSE06 is a screened hybrid. A quadrupole coupling, as NMR sees it, is C_Q = eQV_zz/h, where V_zz is the largest principal value in size of the electric field gradient at the nucleus, with the atoms at rest and no spin. η is that tensor's asymmetry, from 0 to 1, and near 1 the sign of C_Q means little. Q is 2.85783 for ²H, −25.58 for ¹⁷O, 772 for ¹¹⁵In, 107 for ⁷¹Ga and 122 for ⁶⁷Zn, in mb (Pyykkö, Mol. Phys. 116, 1328, 2018), the last good to 8%. The cores are frozen, so their polarisation is left out. The atoms described are any H, any hydroxyl's O, the nearest metal to any H on metal and, where electrons are trapped, the nearby metal or pair of metals whose spheres gain most s electrons in r²SCAN. Beside an H, those must also match the metals that hold the electrons in our DFT code. If that leaves no O or no metal, the most changed one is added, which is that within 4 Å whose 1s level the defect moves most, up or down. In, Ga and Zn count as bonded to O within 2.65, 2.35 and 2.5 Å, and to H within 2.45, 2.2 and 2.25, and H to O within 1.3.", "film's_making": "The film is modelled by 7 cubic, periodic and stoichiometric cells of 161 atoms, with no surface and no hydrogen of their own. A learned potential cooled each from a melt, at 10 K/ps from 1,900 to 700 K, at no pressure. 1 more of this film's cells was dropped for beginning to crystallise. r²SCAN relaxed the cells to zero pressure, though a cube keeps a shear stress of about 1 GPa, and aged them: it put a vacancy (neutral, and +2) or a proton at each O, or a hydride beside each metal atom, relaxed, undid that and relaxed again, and kept any form that was over 0.04 eV lower with no O–O or metal–metal bond. A wider search can still find lower ones. A sputtered or ALD film isn't made so, and its structure may differ.", "known_errors": "Against PySCF's r²SCAN with all electrons in 11 small molecules, the gradients at In, Ga and Zn were on average 10 to 12% too small with the usual potentials, and 2 to 4% with semicore ones, which free the next s and p shells. With either they were about 4% too small at O, and 3% too large at H. In four cells of amorphous InGaZnO₄, semicore potentials raised In's by 10%, Ga's by 9% and Zn's by 4%. No value here is corrected for that. In five defects' cells with the usual potentials, a cutoff of 600 eV or four k-points moved an element's in r²SCAN by under 1% on average. No larger cell was tried, and no second code has repeated a film.", "lab_check": "Against seven measured couplings of Zn, Ga and O in crystalline oxides and hydroxides, r²SCAN's median miss was 20%, which misses our bar of 15%, LAK's 20% and HSE06's 18%. r²SCAN's were 20 to 26% too small at three Ga, 43% at the one Zn, and up to 17% too large at three O. With semicore potentials, which we tried afterwards, its median miss was 18%. We found none at In or H, or in a film.", "series": "Quadrupole couplings: added H atoms in amorphous In–Ga–Zn oxide (In:Ga:Zn = 2:1:2)", "cell": {"name": "cell 3, site 116", "atoms_with_no_defect": "In28 Ga14 Zn28 O91", "side_Å": 12.62, "film's_density_g/cm³": 6.03}, "charge": "−1", "hydrogen_is": "H on metal", "atoms_within_4_Å_of_the_defect_or_described_below,_by_their_numbers_in_this_cell,_xyz_in_Å": "H 161: 0.00 0.00 0.00; Zn 59: 0.98 0.99 0.97; In 1: -0.56 -1.68 0.41; O 120: -0.15 2.38 0.20; O 116: 0.23 -1.50 -1.91; In 21: 1.19 0.48 -2.08; O 79: 2.45 1.01 -0.50; O 105: -2.75 0.45 -0.32; O 121: 1.41 -1.94 1.52; O 133: -1.22 -1.32 2.33; O 101: -0.62 1.37 -2.58; In 17: -1.91 2.19 -1.04; O 144: 1.07 0.66 2.88; O 73: -2.48 -2.52 -0.16; Zn 66: -0.89 0.25 3.47; Ga 36: -3.28 -1.12 -1.02; O 125: 0.11 -3.65 -0.17; Ga 41: -0.95 -1.37 -3.31; Zn 57: 3.18 -1.85 0.84", "about_this_form": ["This form came from a search for H on metal, which usually isn't the lowest at this charge: in r²SCAN a hydroxyl beside a metal–metal bond is often lower."], "nuclei": [{"nucleus": "²H of atom 161", "is": "an H on metal", "neighbours_(and_how_many_O_each_metal_has)": "Zn at 1.70 Å (3 O), In at 1.81 Å (5 O), In at 2.44 Å (5 O); nearest O at 2.39 and 2.44 Å", "C_Q_MHz": {"r²SCAN": 0.061, "LAK": 0.063, "HSE06": 0.063}, "η": {"r²SCAN": 0.5, "LAK": 0.5, "HSE06": 0.5}}, {"nucleus": "¹⁷O of atom 105", "is": "the most changed O within 4 Å", "neighbours_(and_how_many_O_each_metal_has)": "Ga at 1.80 Å (4 O), Zn at 2.04 Å (5 O), In at 2.07 Å (6 O)", "from_the_defect_Å": 2.8, "in_the_perfect_film": "Ga at 1.84 Å (4 O), In at 2.12 Å (6 O), In at 2.20 Å (6 O)", "moved_from_there_Å": 0.74, "in_the_perfect_film_in_r²SCAN": {"C_Q_MHz": 5.73, "η": 0.04}, "C_Q_MHz": {"r²SCAN": -4.14, "LAK": -3.88, "HSE06": -4.37}, "η": {"r²SCAN": 0.65, "LAK": 0.62, "HSE06": 0.65}}, {"nucleus": "⁶⁷Zn of atom 59", "is": "the nearest metal to an H on metal", "neighbours": "O at 1.94, 1.95 and 2.08 Å; H at 1.70 Å; nearest metal Zn at 2.75 Å", "from_the_defect_Å": 1.7, "in_the_perfect_film": "O at 1.95, 1.96, 2.00 and 2.20 Å; nearest metal Zn at 2.64 Å", "moved_from_there_Å": 0.28, "in_the_perfect_film_in_r²SCAN": {"C_Q_MHz": 27.6, "η": 0.28}, "C_Q_MHz": {"r²SCAN": -21.8, "LAK": -21.9, "HSE06": -22.7}, "η": {"r²SCAN": 0.66, "LAK": 0.64, "HSE06": 0.62}}], "other_atoms_within_4_Å": {"columns": "the atom (and its neighbours), its distance from the defect in Å, C_Q in MHz in the perfect film in r²SCAN, the same here in r²SCAN, LAK and HSE06, and η here in r²SCAN", "rows": ["In 1 (5 O and 1 H, was 6 O) 1.81 120 168 169 177 0.55", "O 120 (In2Zn) 2.39 4.90 4.02 3.54 4.38 0.20", "O 116 (In3Ga) 2.44 -2.33 3.43 3.31 3.56 0.94", "In 21 (5 O and 1 H, was 5 O) 2.44 -219 -144 -144 -151 0.84", "O 79 (In3Zn) 2.70 -2.14 -1.85 -1.66 -2.03 0.58", "O 121 (In3Zn, was In2Zn2) 2.84 -3.80 3.11 3.02 3.16 0.33", "O 133 (In2Zn) 2.94 4.57 5.39 4.94 5.69 0.33", "O 101 (In3) 2.99 5.69 5.26 4.87 5.55 0.19", "In 17 (6 O) 3.09 -85 96 94 102 0.98", "O 144 (InZn3) 3.14 -3.55 -2.62 2.44 -2.78 0.98", "O 73 (InGaZn) 3.54 4.29 5.24 4.87 5.50 0.17", "Zn 66 (4 O) 3.59 -23.8 -23.6 -23.7 -24.8 0.55", "Ga 36 (4 O) 3.61 26.5 21.3 21.4 22.1 0.43", "O 125 (In3Zn) 3.65 -1.44 1.23 1.26 1.17 0.77", "Ga 41 (4 O) 3.70 -11.8 -13.0 -13.0 -13.6 0.60", "Zn 57 (4 O) 3.77 -13.8 -24.2 -24.5 -25.6 0.56"]}, "run_times": ["r²SCAN ground state, with core levels and field gradients, in VASP, 2 runs (161 to 162 atoms): 406 to 564 s each on 16 vCPUs (AMD EPYC).", "LAK ground state, with core levels and field gradients, in VASP (162 atoms): 701 s on 16 vCPUs (AMD EPYC).", "HSE06 ground state, with core levels and field gradients, in VASP (162 atoms): 3,948 s on 16 vCPUs (AMD EPYC)."]}